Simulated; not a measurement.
{"material": "amorphous Al₀.₆Si₀.₄O₁.₇ on monolayer MoTe₂", "family": "amorphous insulators on monolayer channels", "design": {"channel": "MoTe2", "host": "Al", "guest": "Si", "share": 0.4, "nitrogen": 0}, "what": "one periodic stack of amorphous Al₀.₆Si₀.₄O₁.₇ and monolayer MoTe₂, with two interfaces", "formula": "Al36Mo12H8O106Si24Te24", "method": "A stack is periodic, with one perfect trigonal prismatic sheet of 12 formula units between the two faces of a film of the insulator. The film was melted and quenched alone by the learned potential PET-MAD, with every mass set to 25 u, and four hydrogens on each face, which extra anions balance (two H₂O in an oxide). Restraints kept it within 21 Å, the anions apart, and each hydrogen on an anion near its face. That potential, with D3's dispersion, laid the sheet on the film and set the stack's height. Then r²SCAN+rVV10 relaxed its atoms for up to about eight steps at Γ, and r²SCAN at one other k-point lined up the sheet and the film's middle by the potentials at their atoms. The insulator's edges are medians over 6 cells of the glass alone, which PET-MAD quenched and r²SCAN relaxed. They are from PBE0 with 1/ε∞ of exact exchange, in one snapshot of PET-MAD's zero-point and 300 K vibrations. The sheet is cut from the 2H crystal, as r²SCAN+rVV10 relaxes that. Its edges are the free sheet's in HSE06, each moved as spin–orbit coupling moves r²SCAN's. The code is our DFT code, but for the crystal, the spin–orbit shifts and the glass's ε∞, which are VASP's.", "check_against_measurements": {"summary": "This method failed its check, against 20 barriers for holes by photoemission on MoS₂ and WS₂ of one or more layers. A change of insulator was 1.31 eV off (root mean square), where 0.5 was allowed and predicting no change gives 1.28. The values were 1.0 eV off, and the worst, one each of TiO₂ and ZnO, 2.5 eV. Three changes of channel on silica were 0.95 eV off, against 0.57. Six conduction edges by internal photoemission were from 0.4 eV too low to 1.4 eV too high. These figures are from before hydrogen was tethered to the anions in the melt. The channel's gap, which the barrier for electrons subtracts, is unchecked, as are the density, the permittivity and the bonds.", "properties": {}}, "caveats": ["The barriers rest on the dipoles of the film's faces, which the potential and the assumed amount of hydrogen set, and the standard errors leave that out. The potential feels no long-range field, and nothing keeps a film unpolarised. So a stack's barriers are for the film's middle, between faces whose own can differ by 2 eV. An insulator that is grown on a sheet may meet it quite differently, and its screening of the sheet's gap isn't included.", "A stack has a gap if r²SCAN gives it over 0.3 eV at its one k-point. The others are averaged in, and the mean is unsound if they are the majority.", "By our own rule, a cell is partly crystallised if its cations' strongest Bragg peak is over half a perfect crystal's. Glassy ones have 0.15 to 0.4 of it, and some lie between.", "The hybrid's gaps of these glasses can miss those of real films by about 2 eV either way. Silica's is 9.9 eV against a measured 8.9 (Afanas'ev and Stesmans, 2000).", "The quick quench leaves defects in some films, such as molecules of water, or silicon with under four anions."], "this_stack": {"electron_barrier_ev": 1.729, "hole_barrier_ev": 5.04, "r2scan_gap_at_one_k_point_ev": 1.526}, "mean_of_all_stacks": {"electron_barrier_ev": 1.752, "hole_barrier_ev": 5.015, "percent_with_a_gap": 100.0}, "partly_crystallised": false, "strongest_bragg_peak_of_the_cations": 0.31, "closest_pair_across_without_hydrogen": {"atoms": "Te–O", "angstrom": 3.05}, "hydrogens_on_no_anion": 0, "oxygens_with_two_or_more_hydrogens": 1, "silicons_with_under_four_anions": 0, "quench_ps": 14.4, "structure_from_learned_potential": {"lattice_angstrom": [[12.271, 0.0, 0.0], [-6.135, 10.627, 0.0], [0.0, 0.0, 27.476]], "sites_fractional": [["Mo", 0.1667, 0.6736, 0.0612], ["Te", 0.8338, 0.3395, 0.9961], ["Te", 0.834, 0.3411, 0.1268], ["Mo", 0.3334, 0.0076, 0.0614], ["Te", 0.0005, 0.6734, 0.9956], ["Te", 0.0, 0.6732, 0.1266], ["Mo", 0.1665, 0.1741, 0.062], ["Te", 0.8342, 0.8414, 0.9958], ["Te", 0.8359, 0.8416, 0.125], ["Mo", 0.3325, 0.5068, 0.0616], ["Te", 0.9995, 0.1723, 0.9966], ["Te", 0.9996, 0.1736, 0.1275], ["Mo", 0.4999, 0.8415, 0.0606], ["Te", 0.1662, 0.5067, 0.9963], ["Te", 0.1663, 0.5067, 0.1267], ["Mo", 0.5001, 0.3406, 0.0618], ["Te", 0.1679, 0.0091, 0.9957], ["Te", 0.1663, 0.0068, 0.1268], ["Mo", 0.6667, 0.6737, 0.0604], ["Te", 0.3334, 0.3404, 0.997], ["Te", 0.3335, 0.3414, 0.1273], ["Mo", 0.8335, 0.0081, 0.0614], ["Te", 0.4986, 0.6729, 0.9955], ["Te", 0.4993, 0.6746, 0.1252], ["Mo", 0.6667, 0.1741, 0.0615], ["Te", 0.3326, 0.8406, 0.9955], ["Te", 0.3332, 0.8399, 0.1266], ["Mo", 0.8338, 0.507, 0.061], ["Te", 0.4996, 0.1741, 0.9961], ["Te", 0.5005, 0.1744, 0.127], ["Mo", 0.0019, 0.8409, 0.0607], ["Te", 0.666, 0.5058, 0.9956], ["Te", 0.6678, 0.5083, 0.1262], ["Mo", 0.0002, 0.3395, 0.0617], ["Te", 0.6671, 0.0082, 0.9958], ["Te", 0.6664, 0.0069, 0.1268], ["Si", 0.4316, 0.869, 0.7715], ["Al", 0.5057, 0.5156, 0.6405], ["O", 0.7441, 0.5518, 0.7153], ["Si", 0.4669, 0.1391, 0.7672], ["O", 0.1514, 0.4565, 0.5379], ["O", 0.1376, 0.2954, 0.902], ["Si", 0.5813, 0.0401, 0.4457], ["O", 0.8229, 0.4813, 0.4332], ["O", 0.7624, 0.4894, 0.6145], ["Si", 0.1232, 0.4166, 0.4822], ["O", 0.0336, 0.1354, 0.2955], ["Al", 0.0382, 0.8158, 0.4228], ["O", 0.352, 0.964, 0.3395], ["Al", 0.2173, 0.2425, 0.434], ["Al", 0.9877, 0.7809, 0.3132], ["Al", 0.6095, 0.6721, 0.3693], ["Al", 0.8105, 0.5712, 0.3901], ["O", 0.1344, 0.2824, 0.4795], ["O", 0.6675, 0.0434, 0.3994], ["O", 0.9869, 0.2685, 0.7027], ["O", 0.357, 0.9997, 0.254], ["O", 0.1349, 0.1671, 0.3831], ["Si", 0.3516, 0.4535, 0.7689], ["O", 0.5405, 0.7299, 0.5454], ["O", 0.3148, 0.5557, 0.3342], ["Al", 0.1439, 0.3057, 0.6864], ["Al", 0.5584, 0.5922, 0.2587], ["O", 0.4169, 0.5573, 0.6768], ["O", 0.8035, 0.3687, 0.6996], ["O", 0.0851, 0.9715, 0.6132], ["O", 0.9096, 0.8013, 0.6722], ["O", 0.2934, 0.898, 0.6273], ["O", 0.9291, 0.7191, 0.7638], ["Si", 0.3788, 0.542, 0.4426], ["O", 0.5678, 0.9309, 0.4805], ["O", 0.4956, 0.491, 0.3442], ["O", 0.0824, 0.695, 0.6964], ["Al", 0.7911, 0.7856, 0.2678], ["O", 0.998, 0.2238, 0.5767], ["Si", 0.3438, 0.4432, 0.3481], ["O", 0.7728, 0.3604, 0.5293], ["O", 0.2191, 0.1822, 0.5597], ["Si", 0.9363, 0.9041, 0.627], ["Al", 0.1511, 0.3537, 0.8429], ["O", 0.2439, 0.5296, 0.4529], ["O", 0.8099, 0.2337, 0.7735], ["O", 0.9226, 0.8861, 0.3156], ["O", 0.8241, 0.4602, 0.7859], ["Si", 0.9023, 0.0054, 0.2973], ["Al", 0.768, 0.6365, 0.5862], ["O", 0.3171, 0.7764, 0.3933], ["O", 0.892, 0.0023, 0.6391], ["Al", 0.7703, 0.5252, 0.2729], ["O", 0.9244, 0.6566, 0.5704], ["O", 0.8414, 0.4545, 0.244], ["O", 0.7174, 0.5898, 0.8108], ["O", 0.6686, 0.6361, 0.6388], ["O", 0.6786, 0.7003, 0.2174], ["O", 0.1958, 0.9037, 0.4121], ["Al", 0.4592, 0.2291, 0.6635], ["Al", 0.4128, 0.8491, 0.6316], ["O", 0.6952, 0.76, 0.7352], ["O", 0.4568, 0.009, 0.7849], ["O", 0.6102, 0.2567, 0.759], ["Si", 0.1616, 0.1738, 0.326], ["O", 0.9575, 0.7054, 0.3716], ["O", 0.1716, 0.7669, 0.5484], ["O", 0.6534, 0.7935, 0.8175], ["O", 0.6042, 0.2443, 0.649], ["Si", 0.7629, 0.3253, 0.7582], ["O", 0.7508, 0.8119, 0.4835], ["Si", 0.6799, 0.9443, 0.3652], ["Al", 0.278, 0.9874, 0.676], ["O", 0.7312, 0.9696, 0.5614], ["Si", 0.2585, 0.6218, 0.8115], ["O", 0.4854, 0.242, 0.3202], ["O", 0.455, 0.5323, 0.4869], ["O", 0.5633, 0.883, 0.753], ["O", 0.3674, 0.773, 0.8179], ["O", 0.1954, 0.5163, 0.8527], ["O", 0.3268, 0.8138, 0.7254], ["Al", 0.8832, 0.4288, 0.4763], ["Si", 0.6296, 0.229, 0.5243], ["O", 0.3069, 0.0133, 0.5394], ["Si", 0.2964, 0.894, 0.5649], ["O", 0.4225, 0.8764, 0.5647], ["O", 0.0082, 0.7415, 0.4783], ["O", 0.8625, 0.6882, 0.2702], ["O", 0.2042, 0.5697, 0.7001], ["O", 0.3956, 0.189, 0.8001], ["O", 0.342, 0.6896, 0.6272], ["O", 0.2633, 0.3244, 0.3144], ["O", 0.5492, 0.8448, 0.3403], ["O", 0.4152, 0.5729, 0.2457], ["O", 0.3129, 0.2149, 0.8972], ["Si", 0.3238, 0.9104, 0.397], ["Al", 0.3782, 0.2821, 0.8423], ["Al", 0.2773, 0.8515, 0.2902], ["Si", 0.0298, 0.6895, 0.5274], ["O", 0.7263, 0.4853, 0.3368], ["O", 0.6472, 0.1789, 0.4709], ["Al", 0.0758, 0.3889, 0.59], ["Al", 0.6916, 0.4155, 0.6687], ["O", 0.6541, 0.6997, 0.3071], ["Al", 0.8912, 0.3113, 0.6671], ["O", 0.6626, 0.5968, 0.539], ["O", 0.4436, 0.0129, 0.4276], ["Al", 0.349, 0.1639, 0.5191], ["Al", 0.751, 0.6952, 0.6923], ["O", 0.9867, 0.5393, 0.5223], ["Si", 0.1885, 0.1218, 0.6148], ["O", 0.5444, 0.401, 0.8586], ["O", 0.8164, 0.0129, 0.7623], ["O", 0.8026, 0.0219, 0.3312], ["O", 0.988, 0.3773, 0.4606], ["O", 0.3174, 0.1255, 0.6341], ["O", 0.15, 0.6337, 0.7809], ["O", 0.9427, 0.8835, 0.4218], ["O", 0.4085, 0.1119, 0.7108], ["O", 0.2955, 0.1877, 0.4657], ["Si", 0.6908, 0.8801, 0.7685], ["Si", 0.2984, 0.5675, 0.6592], ["O", 0.3322, 0.5731, 0.7765], ["O", 0.4678, 0.6496, 0.4026], ["Al", 0.6254, 0.6537, 0.7899], ["Al", 0.0267, 0.7942, 0.7143], ["O", 0.6192, 0.1289, 0.5644], ["Al", 0.8178, 0.8991, 0.5345], ["O", 0.4459, 0.4967, 0.5824], ["O", 0.8461, 0.8139, 0.5827], ["O", 0.5012, 0.5123, 0.7694], ["O", 0.221, 0.0921, 0.3072], ["Al", 0.6296, 0.1223, 0.627], ["O", 0.1513, 0.5088, 0.2424], ["O", 0.3285, 0.7414, 0.2923], ["O", 0.6052, 0.4752, 0.2612], ["O", 0.833, 0.9385, 0.2469], ["Si", 0.7963, 0.8065, 0.4307], ["Al", 0.5652, 0.8813, 0.5387], ["O", 0.122, 0.8007, 0.288], ["O", 0.5251, 0.391, 0.6667], ["Al", 0.9152, 0.1802, 0.7646], ["O", 0.1888, 0.425, 0.637], ["Si", 0.5293, 0.5934, 0.5395], ["Al", 0.3938, 0.7285, 0.3539], ["O", 0.0414, 0.2543, 0.8023], ["O", 0.9557, 0.4162, 0.6147], ["Al", 0.3633, 0.0972, 0.3077], ["O", 0.5123, 0.2528, 0.5275], ["O", 0.7253, 0.6566, 0.4065], ["O", 0.1491, 0.1913, 0.6525], ["Al", 0.875, 0.4795, 0.5761], ["O", 0.7099, 0.8402, 0.393], ["Al", 0.8506, 0.0887, 0.6003], ["O", 0.3214, 0.4064, 0.4075], ["O", 0.5425, 0.9771, 0.6531], ["O", 0.1522, 0.942, 0.7119], ["O", 0.2621, 0.357, 0.7284], ["Al", 0.295, 0.5905, 0.2695], ["Si", 0.1854, 0.6781, 0.7248], ["O", 0.7911, 0.1691, 0.6363], ["Al", 0.5632, 0.3992, 0.3202], ["Al", 0.0792, 0.1775, 0.5323], ["O", 0.3034, 0.3676, 0.8208], ["O", 0.9639, 0.0272, 0.526], ["Si", 0.8116, 0.5814, 0.7717], ["H", 0.6586, 0.7578, 0.2012], ["H", 0.8147, 0.3672, 0.248], ["H", 0.319, 0.0052, 0.2241], ["H", 0.0823, 0.5222, 0.2495], ["H", 0.5667, 0.4211, 0.8924], ["H", 0.6142, 0.4693, 0.8377], ["H", 0.2415, 0.2262, 0.9045], ["H", 0.1655, 0.3652, 0.924]]}, "structure_after_r2scan": {"lattice_angstrom": [[12.271, 0.0, 0.0], [-6.135, 10.627, 0.0], [0.0, 0.0, 27.476]], "sites_fractional": [["Mo", 0.1616, 0.6777, 0.0591], ["Te", 0.8302, 0.3441, 0.994], ["Te", 0.8298, 0.3451, 0.1243], ["Mo", 0.3295, 0.0133, 0.0591], ["Te", 0.9969, 0.6783, 0.9929], ["Te", 0.9963, 0.678, 0.125], ["Mo", 0.1613, 0.1772, 0.0599], ["Te", 0.8306, 0.8462, 0.9938], ["Te", 0.8328, 0.8465, 0.1226], ["Mo", 0.3298, 0.5136, 0.0601], ["Te", 0.9932, 0.1751, 0.9947], ["Te", 0.995, 0.1776, 0.1258], ["Mo", 0.4971, 0.847, 0.0588], ["Te", 0.1631, 0.5114, 0.9944], ["Te", 0.1622, 0.5119, 0.1251], ["Mo", 0.4971, 0.3446, 0.0597], ["Te", 0.1633, 0.0131, 0.9933], ["Te", 0.1631, 0.0113, 0.1251], ["Mo", 0.6628, 0.6778, 0.0585], ["Te", 0.3305, 0.347, 0.9959], ["Te", 0.3298, 0.3456, 0.1253], ["Mo", 0.8278, 0.0124, 0.0597], ["Te", 0.4955, 0.6788, 0.9935], ["Te", 0.4972, 0.6811, 0.1238], ["Mo", 0.6619, 0.1775, 0.0594], ["Te", 0.329, 0.8458, 0.9937], ["Te", 0.3288, 0.8451, 0.1242], ["Mo", 0.8308, 0.5125, 0.0587], ["Te", 0.4964, 0.1788, 0.9935], ["Te", 0.4962, 0.1783, 0.1251], ["Mo", 0.9992, 0.8449, 0.0586], ["Te", 0.6624, 0.5105, 0.9935], ["Te", 0.6644, 0.5121, 0.1241], ["Mo", 0.9967, 0.3439, 0.0596], ["Te", 0.6627, 0.0125, 0.9933], ["Te", 0.662, 0.0118, 0.1254], ["Si", 0.4336, 0.8695, 0.7708], ["Al", 0.5061, 0.5149, 0.6414], ["O", 0.7443, 0.5502, 0.7155], ["Si", 0.4684, 0.1398, 0.767], ["O", 0.1543, 0.458, 0.5386], ["O", 0.1365, 0.2946, 0.9009], ["Si", 0.5814, 0.0389, 0.4462], ["O", 0.8258, 0.483, 0.4344], ["O", 0.7624, 0.4879, 0.6146], ["Si", 0.1255, 0.4169, 0.4829], ["O", 0.0345, 0.1348, 0.2966], ["Al", 0.0388, 0.8161, 0.4234], ["O", 0.3525, 0.9622, 0.3404], ["Al", 0.219, 0.2429, 0.4345], ["Al", 0.9884, 0.7808, 0.314], ["Al", 0.6098, 0.6697, 0.3689], ["Al", 0.8116, 0.5708, 0.3905], ["O", 0.1362, 0.2827, 0.4804], ["O", 0.6679, 0.0422, 0.4002], ["O", 0.9875, 0.2678, 0.7024], ["O", 0.3603, 1.0, 0.2555], ["O", 0.1344, 0.1668, 0.3843], ["Si", 0.3526, 0.4534, 0.7689], ["O", 0.5406, 0.7278, 0.5466], ["O", 0.3156, 0.555, 0.3362], ["Al", 0.1447, 0.3044, 0.6868], ["Al", 0.5592, 0.5899, 0.2578], ["O", 0.419, 0.5599, 0.677], ["O", 0.8046, 0.368, 0.6994], ["O", 0.0849, 0.9693, 0.6134], ["O", 0.9101, 0.8008, 0.6725], ["O", 0.2955, 0.8989, 0.628], ["O", 0.9305, 0.7171, 0.7634], ["Si", 0.3802, 0.5411, 0.4429], ["O", 0.5688, 0.9307, 0.4814], ["O", 0.4975, 0.4898, 0.3463], ["O", 0.0849, 0.6972, 0.6951], ["Al", 0.791, 0.7842, 0.2675], ["O", 0.9991, 0.2239, 0.5767], ["Si", 0.3458, 0.4428, 0.3487], ["O", 0.7744, 0.36, 0.5298], ["O", 0.2194, 0.1805, 0.5602], ["Si", 0.9359, 0.9026, 0.627], ["Al", 0.1518, 0.3547, 0.8429], ["O", 0.2452, 0.5293, 0.4533], ["O", 0.8098, 0.2315, 0.773], ["O", 0.9242, 0.8859, 0.317], ["O", 0.8255, 0.459, 0.7859], ["Si", 0.9034, 0.0041, 0.2982], ["Al", 0.7679, 0.6347, 0.5867], ["O", 0.3185, 0.7751, 0.3946], ["O", 0.8921, 0.0014, 0.6391], ["Al", 0.7717, 0.524, 0.2733], ["O", 0.9252, 0.6566, 0.5715], ["O", 0.8484, 0.4564, 0.247], ["O", 0.7191, 0.5897, 0.811], ["O", 0.6693, 0.6348, 0.6393], ["O", 0.6813, 0.6952, 0.2178], ["O", 0.1969, 0.9025, 0.4136], ["Al", 0.46, 0.2286, 0.6636], ["Al", 0.4136, 0.8484, 0.6326], ["O", 0.6969, 0.7596, 0.7353], ["O", 0.4589, 0.0096, 0.7845], ["O", 0.6117, 0.2572, 0.7583], ["Si", 0.1621, 0.1729, 0.3271], ["O", 0.9586, 0.7055, 0.3729], ["O", 0.1725, 0.7674, 0.5498], ["O", 0.6538, 0.793, 0.8175], ["O", 0.6045, 0.2432, 0.6492], ["Si", 0.7643, 0.3245, 0.758], ["O", 0.7506, 0.8101, 0.4839], ["Si", 0.6805, 0.9431, 0.3656], ["Al", 0.2788, 0.9869, 0.6768], ["O", 0.7317, 0.9682, 0.5618], ["Si", 0.2597, 0.6225, 0.8107], ["O", 0.4851, 0.2408, 0.3224], ["O", 0.453, 0.5293, 0.4881], ["O", 0.5651, 0.8827, 0.7526], ["O", 0.3691, 0.7734, 0.8167], ["O", 0.1956, 0.5171, 0.8515], ["O", 0.3296, 0.8147, 0.7241], ["Al", 0.8853, 0.4294, 0.4771], ["Si", 0.631, 0.2291, 0.5245], ["O", 0.3097, 0.0142, 0.5404], ["Si", 0.2984, 0.8943, 0.5656], ["O", 0.4237, 0.8756, 0.5653], ["O", 0.009, 0.7439, 0.4797], ["O", 0.863, 0.6874, 0.272], ["O", 0.2037, 0.5693, 0.6995], ["O", 0.3975, 0.1912, 0.7991], ["O", 0.3419, 0.6891, 0.6271], ["O", 0.2645, 0.3233, 0.3156], ["O", 0.5492, 0.8435, 0.3413], ["O", 0.4136, 0.5673, 0.249], ["O", 0.3024, 0.2009, 0.8943], ["Si", 0.3243, 0.9089, 0.3975], ["Al", 0.3739, 0.2787, 0.8424], ["Al", 0.279, 0.8509, 0.29], ["Si", 0.0308, 0.6906, 0.5284], ["O", 0.7276, 0.4847, 0.338], ["O", 0.6475, 0.1783, 0.4713], ["Al", 0.077, 0.3888, 0.5902], ["Al", 0.6923, 0.4143, 0.669], ["O", 0.6541, 0.6978, 0.307], ["Al", 0.8922, 0.3106, 0.6671], ["O", 0.662, 0.594, 0.5395], ["O", 0.4433, 0.0114, 0.4288], ["Al", 0.3507, 0.1639, 0.5197], ["Al", 0.7521, 0.6939, 0.6927], ["O", 0.9883, 0.5404, 0.5231], ["Si", 0.1881, 0.1198, 0.6152], ["O", 0.5379, 0.3988, 0.8612], ["O", 0.8181, 0.0118, 0.7627], ["O", 0.8036, 0.0211, 0.3322], ["O", 0.9896, 0.3771, 0.462], ["O", 0.3171, 0.1245, 0.6349], ["O", 0.1522, 0.6363, 0.7799], ["O", 0.9433, 0.8838, 0.4229], ["O", 0.4101, 0.1111, 0.7107], ["O", 0.2965, 0.188, 0.4667], ["Si", 0.6921, 0.8791, 0.7686], ["Si", 0.2988, 0.5669, 0.6591], ["O", 0.3328, 0.5732, 0.7755], ["O", 0.471, 0.649, 0.4039], ["Al", 0.6266, 0.6528, 0.7907], ["Al", 0.0279, 0.7944, 0.7145], ["O", 0.6206, 0.1293, 0.5647], ["Al", 0.8184, 0.8979, 0.5345], ["O", 0.4459, 0.4943, 0.5833], ["O", 0.8455, 0.8123, 0.583], ["O", 0.5024, 0.5124, 0.7693], ["O", 0.2216, 0.0905, 0.3095], ["Al", 0.6308, 0.1217, 0.6272], ["O", 0.1473, 0.5004, 0.2465], ["O", 0.3288, 0.7395, 0.293], ["O", 0.6061, 0.4728, 0.2626], ["O", 0.8337, 0.9376, 0.2481], ["Si", 0.7965, 0.8055, 0.4308], ["Al", 0.566, 0.8793, 0.5392], ["O", 0.124, 0.8007, 0.2904], ["O", 0.526, 0.3904, 0.6671], ["Al", 0.9164, 0.1793, 0.7646], ["O", 0.1901, 0.4238, 0.6372], ["Si", 0.5287, 0.591, 0.5401], ["Al", 0.3934, 0.728, 0.3538], ["O", 0.0439, 0.2568, 0.8011], ["O", 0.9568, 0.4156, 0.6149], ["Al", 0.3643, 0.0961, 0.3085], ["O", 0.5139, 0.2535, 0.5282], ["O", 0.7264, 0.656, 0.4069], ["O", 0.1475, 0.1891, 0.6527], ["Al", 0.8761, 0.4795, 0.5765], ["O", 0.7103, 0.8391, 0.3935], ["Al", 0.8517, 0.0885, 0.6001], ["O", 0.3227, 0.4054, 0.4085], ["O", 0.5446, 0.9765, 0.6532], ["O", 0.1531, 0.9422, 0.7126], ["O", 0.2654, 0.3576, 0.7276], ["Al", 0.2927, 0.5866, 0.2706], ["Si", 0.1872, 0.6794, 0.7238], ["O", 0.7924, 0.1691, 0.6361], ["Al", 0.5647, 0.3981, 0.3214], ["Al", 0.0807, 0.1768, 0.5326], ["O", 0.3035, 0.3679, 0.8203], ["O", 0.9647, 0.0265, 0.5273], ["Si", 0.8123, 0.5801, 0.7721], ["H", 0.6672, 0.7446, 0.194], ["H", 0.8173, 0.368, 0.2442], ["H", 0.3398, 0.0108, 0.2227], ["H", 0.0762, 0.512, 0.2509], ["H", 0.5599, 0.4145, 0.8955], ["H", 0.6094, 0.4636, 0.8412], ["H", 0.2348, 0.2157, 0.9042], ["H", 0.1622, 0.3617, 0.9242]]}, "definitions": "The barrier for holes is the channel's valence edge less the insulator's, and that for electrons is the insulator's conduction edge less the channel's. By our own rule, the glass's valence edge passes over one filled level for every 20 anions, which in oxides usually puts it 0.2 to 0.7 eV under the highest, and with nitrogen can put it further. Its conduction edge passes over up to as many empty levels that are spread over fewer than ten atoms.", "run_times": ["r²SCAN and HSE06 on the channel in our DFT code, 2 runs (3 to 12 atoms): 17 to 235 s each on 16 vCPUs (AMD EPYC, Intel Xeon).", "melt, quench and vibrations of the glass with PET-MAD, 6 runs (116 atoms): 2,317 to 2,415 s each on 4 vCPUs (AMD EPYC).", "r²SCAN relaxation of the glass in our DFT code, 6 runs (116 atoms): 118 to 211 s each on 16 vCPUs (AMD EPYC, Intel Xeon).", "levels of the glass in our DFT code, once with HSE06 and twice with dielectric-dependent PBE0, 6 runs (116 atoms): 167 to 314 s each on 16 vCPUs (AMD EPYC, Intel Xeon).", "melt and quench of the film with PET-MAD, 16 runs (174 atoms): 2,805 to 3,688 s each on 4 vCPUs (AMD EPYC).", "relaxation of the sheet on the film with PET-MAD and D3, 16 runs (210 atoms): 420 to 1,103 s each on 4 vCPUs (AMD EPYC, Intel Xeon).", "r²SCAN+rVV10 relaxation of the stack in our DFT code, 16 runs (210 atoms): 87 to 347 s each on 16 vCPUs (AMD EPYC, Intel Xeon)."]}